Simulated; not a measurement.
{"material": "an amorphous solid of 10.0% As, 30.0% Cu, 6.0% Se, 54.0% Te by atoms", "nominal_atomic_percent": {"As": 10.0, "Cu": 30.0, "Se": 6.0, "Te": 54.0}, "how_its_cells_were_made": "The learned potential PET-MAD-S 1.6 cooled 6 melts of about 100 atoms (starting temperature 900 to 1000 K) at 6.7 to 7.8 K/ps, under 1 GPa and with its pressure corrected to DFT's, to 45% of their starting temperature, and then to 300 K in a few ps. VASP, in r²SCAN+rVV10 without spin, then relaxed each glass's atoms and volume at 0 K. The melts were cooled under a load, which was chosen to bring six trial glasses near their measured densities. So fast a quench leaves more disorder than a real glass has, and the composition may really crystallise or unmix.", "cell": "Number 1 of 5. One cell's values scatter about the glass's.", "atoms_in_the_cell": {"As": 10, "Cu": 30, "Se": 6, "Te": 54}, "structure": {"method": "A learned potential's quench, last relaxed in r²SCAN+rVV10 by our DFT code.", "cubic_cell_side_angstrom": 13.797, "positions_angstrom": {"As": [[5.94, 6.46, 3.7], [1.12, 3.36, 11.44], [9.79, 12.16, 5.52], [12.66, 13.75, 2.3], [4.53, 12.1, 7.61], [11.36, 1.32, 7.41], [6.35, 12.45, 13.32], [10.74, 9.9, 5.75], [0.55, 2.25, 4.89], [7.1, 2.59, 0.7]], "Cu": [[10.62, 13.47, 10.46], [10.31, 13.46, 13.06], [8.72, 3.41, 6.1], [2.64, 12.86, 6.25], [6.15, 6.82, 13.46], [3.47, 2.98, 11.16], [1.54, 9.86, 11.49], [2.01, 0.07, 13.56], [0.82, 11.73, 7.89], [3.1, 11.62, 10.31], [10.69, 8.14, 1.97], [6.77, 1.62, 6.2], [8.96, 6.37, 11.92], [8.58, 11.75, 0.25], [4.19, 12.5, 0.63], [11.54, 9.65, 8.25], [13.68, 8.99, 9.72], [11.01, 5.74, 7.41], [6.33, 0.91, 12.44], [4.3, 9.83, 8.33], [13.54, 10.84, 13.16], [3.65, 6.84, 10.68], [8.13, 0.47, 0.28], [3.43, 4.57, 0.7], [5.62, 3.83, 7.37], [7.85, 5.12, 7.8], [2.19, 11.25, 13.54], [8.73, 0.96, 11.62], [12.63, 0.77, 13.61], [12.83, 7.98, 3.67]], "Se": [[9.42, 11.76, 11.72], [11.9, 12.27, 0.58], [3.94, 1.28, 12.77], [1.67, 0.1, 8.18], [1.97, 9.95, 9.0], [11.41, 9.84, 3.41]], "Te": [[10.77, 5.4, 13.27], [4.39, 10.72, 12.36], [11.31, 3.6, 6.07], [9.12, 9.06, 8.86], [10.27, 2.11, 0.03], [8.23, 8.94, 6.11], [10.39, 2.29, 10.14], [0.17, 2.12, 7.62], [5.52, 12.62, 2.78], [9.14, 6.03, 5.56], [5.58, 8.08, 9.67], [4.7, 5.04, 12.22], [8.31, 13.05, 2.48], [12.28, 7.76, 13.77], [12.04, 9.5, 11.57], [1.24, 4.82, 5.02], [3.31, 11.02, 4.53], [0.87, 9.89, 1.5], [4.26, 8.29, 0.64], [13.08, 1.4, 11.12], [6.65, 12.87, 6.27], [8.57, 9.29, 0.98], [3.48, 3.26, 8.64], [10.79, 1.84, 2.83], [7.7, 2.62, 8.37], [7.72, 2.45, 3.95], [0.9, 4.51, 0.01], [4.48, 2.37, 1.33], [0.73, 1.91, 1.13], [9.2, 12.55, 8.07], [5.71, 6.42, 7.4], [3.44, 6.32, 2.56], [12.07, 13.43, 5.3], [4.39, 13.77, 9.62], [10.08, 5.69, 2.49], [12.17, 12.0, 8.94], [4.54, 8.94, 5.84], [7.09, 3.35, 11.87], [1.87, 12.55, 2.01], [0.71, 8.17, 5.63], [12.82, 7.53, 7.76], [7.26, 5.56, 1.61], [2.8, 1.0, 4.57], [6.45, 9.07, 3.2], [2.44, 5.88, 8.64], [5.1, 3.29, 4.9], [2.2, 7.59, 12.56], [7.0, 12.91, 10.59], [0.51, 11.07, 5.46], [7.64, 8.46, 12.21], [13.42, 5.69, 2.88], [0.05, 5.28, 10.02], [1.01, 12.56, 11.61], [9.49, 6.22, 9.41]]}}, "density": {"method": "The volume that VASP's r²SCAN+rVV10 gave after the learned potential's quench.", "known_error": "It was about 4% under the measured density in 32 chalcogenide glasses and films.", "g_per_cm3": 6.34}, "thermal_conductivity": {"method": "Calculated by the harmonic theory of Allen and Feldman, in r²SCAN+rVV10 without spin, by our plane-wave PAW DFT code. That relaxed the cell's atoms again at its volume, to 0.003 eV/Å, and found its force constants by perturbation theory, at 420 eV and Γ. They were interpolated to 4×4×4 wavevectors. The long-ranged forces of the Born charges are left out in this cell, where the filled and empty levels at that k-point, which may be a defect's, lie within 0.5 eV, and the levels there are smeared by 0.05 eV. A mode's diffusivity sums its couplings to the others by the heat flux, and we gave that sum's delta function a Gaussian's standard deviation of 0.34 meV, which is four spacings of the lower half of the modes. The modes have Bose–Einstein statistics, and the structure is frozen at every temperature. Anharmonicity, the long free paths of sound waves, any electrons' heat and a film's interfaces are left out.", "known_error": "It usually reads low, and it failed its check on changes. For about 35 chalcogenide glasses and films at room temperature, it gave a median of about 0.75 of the measured value, and 0.6 to 1.15 for eight in ten. Most bulk selenides read about 0.7, as did Ge₂Sb₂Te₅, the best-measured film, while one laboratory's films and two Te-rich glasses mostly read high. It followed the changes among bulk Ge–Ga–Se glasses, but among like tellurides it did worse than assuming none. Other temperatures are unchecked, and many such glasses soften or crystallise below 600 K.", "cautions": ["Some of these results are doubtful; see the notes after them."], "at_300_k_w_per_m_k": 0.196, "along_x_y_and_z_at_300_k_w_per_m_k": [0.213, 0.183, 0.193], "by_temperature_w_per_m_k": {"100 K": 0.181, "150 K": 0.19, "200 K": 0.194, "250 K": 0.195, "300 K": 0.196, "400 K": 0.197, "500 K": 0.198, "600 K": 0.198}, "notes_on_the_results": {"cautions": ["In this cell, some interpolated modes away from Γ are imaginary, and are left out."]}}, "notes_on_the_results": {"remarks": ["One melt gave no relaxation. The run was lost."]}, "run_times": ["r²SCAN+rVV10 relaxation, perturbation theory and Allen–Feldman sums in our DFT code (100 atoms): 3,788 s on 16 vCPUs (AMD EPYC)."]}